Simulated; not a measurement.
{"material": "Nb₂AlC on 6H-SiC(0001)", "family": "contacts to silicon carbide", "design": {"semiconductor": "6H-SiC", "face": "(0001)", "contact": "Nb2AlC"}, "name": "Nb₂AlC on 6H-SiC(0001)", "semiconductor": "6H-SiC", "semiconductor_face": "(0001)", "contact": "Nb2AlC", "contact_structure": "MAX phase", "contact_space_group": "P6_3/mmc", "spin": "none, so any magnetic order is left out", "terminating_element": null, "segregated_element": null, "method": "Periodic cells of alternating semiconductor and contact, each with two interfaces and its own orientation of the contact, which takes the strain. The learned potential PET-MAD chose each cell's endings and arrangement. Our DFT code then relaxed all but the semiconductor's middle in r²SCAN (PAW, 480 eV). A barrier joins r²SCAN's Fermi level to the bulk's HSE06 band edges through the electrostatic potential in that middle, with spin–orbit coupling in the valence edge. It is the named face's, and the interface energy is the mean of that face's and the opposite one's. The interface energy is against the bulk semiconductor and the strained contact, whose strain energy is the learned potential's, at the chemical potentials given, which are in the middle of any range that is left free, and against the pure element for any added atoms. That with no reservoir has each cell at the potentials that favour it least, of those that the two crystals allow. A relaxation has settled once its forces are under 0.12 eV/Å and the next step promises under 0.03 eV, or once they are under 0.35 eV/Å and two steps have gained under 0.03 eV.", "check_against_measurements": {"summary": "This method failed its comparison with measurements on such contacts. Against 8 published barriers of cleanly laid or reacted contacts on bare 6H-SiC, it was 0.39 eV off (root mean square), and 0.18 eV too high on average. Seven more, on oxygen-covered 3C-SiC, were 0.71 eV too low. Over all 15, the difference between two contacts was 0.51 eV off, which is worse than the 0.41 eV of predicting none, and had the right sign in only 12 of 23 pairs that differ by 0.2 eV or more. Most compounds, and interface energies, are unchecked. The calculated gaps are 0.11 to 0.14 eV under the measured ones in Hara's thesis (Kyoto University). So these values are this method's, and aren't known to be a real contact's.", "properties": {}}, "notes": ["with one cell, the barrier is that of the arrangement found, and another search could give a different one", "on this polar face the barrier is rough, as the potential's slope in the semiconductor's middle is followed in a straight line to the face", "every interface is clean and at 0 K; the search lets the outer 3 to 4 Å of each crystal mix, which for a reactive metal can take up most or all of the contact, as that may be only 11 Å thick", "the search is short and can miss the lowest arrangement, and the barriers have no image lowering or band bending", "the k-mesh is shifted to leave out the zone's centre, so states at a band's very edge aren't sampled; a negative barrier means that the Fermi level lies in the band, and its size is rough", "VASP supplied the band edges' small steps from the k-mesh to the true extrema, and the spin–orbit shift", "the search could add or remove outer atoms, so the element that meets the contact needn't be the one that usually ends this face"], "electron_barrier_eV": 0.23, "hole_barrier_eV": 2.68, "hse06_band_gap_eV": 2.91, "interface_energy_J_per_m2": 0.51, "interface_energy_with_no_reservoir_J_per_m2": 1.56, "values_are": "means over the cells", "cells_without_a_result": 0, "barrier_standard_error_eV": 0.27, "barrier_standard_error_is": "from the 0.27 eV by which such a contact's cells usually scatter", "chemical_potentials_against_the_elements_eV": {"Si": -0.36, "C": -0.36, "Nb": -0.54, "Al": -1.07}, "cells": [{"contact_face": "(0001)", "contact_strains_percent": [-0.9, -0.9], "area_angstrom2": 24.6, "formula": "C39Al9Nb24Si27", "electron_barrier_eV": 0.23, "hole_barrier_eV": 2.68, "interface_energy_J_per_m2": 0.51, "rough_electron_barrier_at_the_opposite_face_eV": 0.36, "k_mesh": [6, 6, 1], "largest_force_eV_per_angstrom": 0.101, "relaxation_settled": true, "thickest_mixed_layer_angstrom": 0.0, "contact_atoms": 45, "contact_atoms_over_3.6_angstrom_from_the_semiconductors": 36, "structure_from_the_learned_potential": {"lattice_angstrom": [[0.0, 5.329, 0.0], [-4.615, -2.664, 0.0], [-1.54, -2.663, 48.191]], "species": ["Nb", "Nb", "Nb", "C", "C", "C", "Nb", "Nb", "Nb", "C", "C", "C", "Si", "Si", "Si", "C", "C", "C", "Si", "Si", "Si", "C", "C", "C", "Si", "Si", "Si", "C", "C", "C", "Si", "Si", "Si", "C", "C", "C", "Si", "Si", "Si", "C", "C", "C", "Si", "Si", "Si", "C", "C", "C", "Si", "Si", "Si", "C", "C", "C", "Si", "Si", "Si", "C", "C", "C", "Si", "Si", "Si", "Nb", "Nb", "Nb", "C", "C", "C", "Nb", "Nb", "Nb", "Al", "Al", "Al", "Nb", "Nb", "Nb", "C", "C", "C", "Nb", "Nb", "Nb", "Al", "Al", "Al", "Nb", "Nb", "Nb", "C", "C", "C", "Nb", "Nb", "Nb", "Al", "Al", "Al"], "cartesian_positions_angstrom": [[-1.542, 4.433, -14.691], [-3.08, 1.769, -14.691], [-0.004, 1.769, -14.691], [-1.542, 0.88, -13.41], [-3.08, 3.545, -13.41], [-0.003, 3.545, -13.41], [-0.003, 5.323, -12.13], [-3.08, -0.006, -12.13], [-1.541, 2.659, -12.13], [-4.616, 0.886, -10.396], [-1.54, 0.886, -10.396], [-3.078, 3.551, -10.396], [-4.615, -0.89, -9.742], [-1.539, 4.439, -9.742], [-3.077, 1.775, -9.742], [-1.539, -0.889, -7.87], [-4.615, -0.889, -7.87], [-3.077, 1.776, -7.87], [-1.539, 2.664, -7.225], [-3.077, -0.001, -7.225], [-4.616, 2.663, -7.225], [-3.078, -0.001, -5.348], [-0.001, -0.0, -5.348], [-1.54, 2.664, -5.348], [-0.001, 1.776, -4.712], [-1.539, 4.44, -4.712], [-3.078, 1.776, -4.712], [0.0, 1.776, -2.831], [-1.538, 4.441, -2.831], [-3.077, 1.776, -2.831], [-1.538, 0.888, -2.204], [-3.077, -1.776, -2.204], [0.0, 3.553, -2.204], [-1.538, 0.888, -0.317], [-3.077, -1.776, -0.317], [0.0, 3.553, -0.317], [-3.077, 0.0, 0.314], [0.0, 0.0, 0.314], [-1.538, 2.664, 0.314], [-3.077, 0.0, 2.206], [0.0, 0.0, 2.206], [-1.538, 2.664, 2.206], [-1.538, 0.888, 2.831], [-3.077, -1.776, 2.831], [0.0, 3.553, 2.831], [-1.539, 0.889, 4.729], [-3.076, -1.775, 4.729], [0.0, 3.553, 4.729], [-0.0, 1.777, 5.342], [-1.538, 4.441, 5.342], [-3.077, 1.777, 5.342], [-3.076, 1.778, 7.249], [-1.538, 4.442, 7.249], [-4.614, -0.888, 7.249], [-3.076, 0.002, 7.859], [-4.615, 2.665, 7.859], [-1.538, 2.666, 7.859], [-3.08, 0.001, 9.777], [-0.003, 5.33, 9.778], [-1.542, 2.665, 9.778], [-1.541, 4.441, 10.371], [-0.002, 1.777, 10.371], [-3.079, 1.776, 10.371], [-3.078, 0.001, 12.408], [-1.54, 2.665, 12.408], [-4.616, 2.665, 12.408], [-4.617, 0.886, 13.694], [-1.54, 0.886, 13.694], [-3.079, 3.551, 13.694], [-3.077, 1.775, 14.926], [-1.539, 4.439, 14.926], [-4.615, -0.89, 14.926], [-3.082, -0.003, 17.188], [-0.005, 5.326, 17.188], [-1.543, 2.662, 17.188], [-0.005, 1.774, 19.442], [-1.544, 4.438, 19.442], [-3.082, 1.774, 19.442], [-0.005, 3.55, 20.698], [-1.544, 0.886, 20.698], [-3.082, 3.55, 20.698], [-3.081, -0.003, 21.951], [-0.004, 5.326, 21.951], [-1.542, 2.661, 21.951], [-0.005, 1.772, 24.206], [-1.543, 4.437, 24.206], [-3.082, 1.772, 24.206], [-3.079, -0.007, 26.462], [-4.617, 2.657, 26.462], [-1.54, 2.657, 26.462], [-4.618, 0.88, 27.718], [-1.541, 0.88, 27.718], [-3.08, 3.545, 27.718], [-4.616, -0.896, 28.971], [-1.54, 4.433, 28.971], [-3.078, 1.768, 28.971], [-3.082, -0.008, 31.23], [-0.006, 5.321, 31.23], [-1.544, 2.656, 31.23]]}, "structure_relaxed_in_r2scan": {"lattice_angstrom": [[0.0, 5.329, 0.0], [-4.615, -2.664, 0.0], [-1.542, -2.665, 48.233]], "species": ["Nb", "Nb", "Nb", "C", "C", "C", "Nb", "Nb", "Nb", "C", "C", "C", "Si", "Si", "Si", "C", "C", "C", "Si", "Si", "Si", "C", "C", "C", "Si", "Si", "Si", "C", "C", "C", "Si", "Si", "Si", "C", "C", "C", "Si", "Si", "Si", "C", "C", "C", "Si", "Si", "Si", "C", "C", "C", "Si", "Si", "Si", "C", "C", "C", "Si", "Si", "Si", "C", "C", "C", "Si", "Si", "Si", "Nb", "Nb", "Nb", "C", "C", "C", "Nb", "Nb", "Nb", "Al", "Al", "Al", "Nb", "Nb", "Nb", "C", "C", "C", "Nb", "Nb", "Nb", "Al", "Al", "Al", "Nb", "Nb", "Nb", "C", "C", "C", "Nb", "Nb", "Nb", "Al", "Al", "Al"], "cartesian_positions_angstrom": [[-1.545, 4.44, -14.742], [-3.083, 1.776, -14.742], [-0.006, 1.776, -14.742], [-1.54, 0.885, -13.454], [-3.078, 3.55, -13.454], [-0.001, 3.55, -13.454], [-0.0, 5.325, -12.182], [-3.077, -0.004, -12.182], [-1.538, 2.661, -12.182], [-4.617, 0.887, -10.39], [-1.54, 0.887, -10.39], [-3.079, 3.552, -10.39], [-4.616, -0.89, -9.758], [-1.539, 4.439, -9.758], [-3.078, 1.775, -9.758], [-1.538, -0.889, -7.868], [-4.615, -0.889, -7.868], [-3.077, 1.775, -7.868], [-1.538, 2.664, -7.236], [-3.076, -0.001, -7.236], [-4.615, 2.664, -7.236], [-3.076, -0.001, -5.344], [-0.0, -0.002, -5.344], [-1.537, 2.663, -5.344], [0.001, 1.775, -4.717], [-1.538, 4.439, -4.717], [-3.076, 1.776, -4.717], [0.0, 1.776, -2.831], [-1.538, 4.441, -2.831], [-3.077, 1.776, -2.831], [-1.538, 0.888, -2.204], [-3.077, -1.776, -2.204], [0.0, 3.553, -2.204], [-1.538, 0.888, -0.317], [-3.077, -1.776, -0.317], [0.0, 3.553, -0.317], [-3.077, 0.0, 0.314], [0.0, 0.0, 0.314], [-1.538, 2.664, 0.314], [-3.077, 0.0, 2.206], [0.0, 0.0, 2.206], [-1.538, 2.664, 2.206], [-1.538, 0.888, 2.831], [-3.077, -1.776, 2.831], [0.0, 3.553, 2.831], [-1.539, 0.885, 4.718], [-3.078, -1.779, 4.718], [-0.001, 3.55, 4.718], [-0.001, 1.774, 5.34], [-1.54, 4.438, 5.34], [-3.078, 1.774, 5.34], [-3.077, 1.775, 7.229], [-1.539, 4.44, 7.23], [-4.615, -0.889, 7.23], [-3.077, -0.001, 7.855], [-4.615, 2.663, 7.855], [-1.538, 2.663, 7.855], [-3.077, -0.002, 9.742], [-0.001, 5.327, 9.742], [-1.539, 2.663, 9.742], [-1.539, 4.439, 10.385], [-0.001, 1.775, 10.385], [-3.077, 1.775, 10.385], [-3.076, -0.003, 12.477], [-1.538, 2.662, 12.477], [-4.614, 2.662, 12.477], [-4.617, 0.887, 13.747], [-1.54, 0.887, 13.747], [-3.079, 3.551, 13.747], [-3.081, 1.776, 14.981], [-1.543, 4.441, 14.981], [-4.62, -0.888, 14.981], [-3.081, -0.001, 17.224], [-0.004, 5.328, 17.224], [-1.543, 2.663, 17.224], [-0.007, 1.776, 19.47], [-1.546, 4.44, 19.47], [-3.084, 1.776, 19.47], [-0.004, 3.55, 20.727], [-1.542, 0.885, 20.727], [-3.08, 3.55, 20.727], [-3.075, -0.006, 21.984], [0.002, 5.323, 21.984], [-1.537, 2.658, 21.984], [-0.003, 1.772, 24.233], [-1.541, 4.437, 24.233], [-3.08, 1.772, 24.233], [-3.074, -0.008, 26.483], [-4.612, 2.657, 26.483], [-1.536, 2.657, 26.483], [-4.619, 0.884, 27.74], [-1.542, 0.884, 27.74], [-3.08, 3.548, 27.74], [-4.625, -0.889, 28.998], [-1.548, 4.44, 28.998], [-3.087, 1.776, 28.998], [-3.08, -0.005, 31.25], [-0.004, 5.324, 31.25], [-1.542, 2.66, 31.25]]}}], "notes_on_the_results": {"notes": ["the search could add or remove atoms at the chemical potentials given, as if from a reservoir, and the interface energy includes what that gained; had the two crystals been their only source, with pure elements left over, the same cells would give 1.56 J/m², or less if those elements reacted in turn"]}, "run_times": ["structure search with the learned potential PET-MAD, 2 runs (99 to 203 atoms): 498 to 1,356 s each on 16 vCPUs (AMD EPYC).", "r²SCAN relaxation in our DFT code (99 atoms): 126 s on 16 vCPUs (AMD EPYC).", "r²SCAN single point in our DFT code (99 atoms): 241 s on 16 vCPUs (AMD EPYC)."]}